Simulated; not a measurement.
{"formula": "Cu2ZnSnSe4", "space_group": "I-42m", "property": "relaxed structure and ground state", "method": {"name": "optB88-vdW", "program": "VASP 6.6.1", "in_general": "The crystal is relaxed with density functional theory in VASP, a plane-wave PAW code, using optB88-vdW, a nonlocal van der Waals functional, with spin. DFT starts from a learned potential's guess (PET-MAD or PET-OMat) where that lies near the starting structure, and from the starting structure too where the guess goes far. A few collinear magnetic orders are tried wherever a moment survives, and the relaxation keeps the starting symmetry unless such an order lowers it. All this is at 0 K, for perfectly ordered crystals, without zero-point energy, spin–orbit coupling or a Hubbard U. VASP gives the energies, forces and stresses, and our own optimiser moves the atoms and the cell, with the stress corrected for the finite cutoff."}, "values": {"volume_Å3_per_atom": 23.89, "density_g_per_cm3": 5.45, "formation_energy_eV_per_atom": -0.388, "band_gap_eV": 0.0, "magnetic_order": "none"}, "structure": {"cell": {"a": 5.758, "c": 11.529}, "sites": [["Cu", "4d", 0, 0.5, 0.25], ["Zn", "2a", 0, 0, 0], ["Sn", "2b", 0, 0, 0.5], ["Se", "8i", 0.2401, 0.2401, 0.1351]], "relaxed_in": "optB88-vdW", "starting_structure": "a calculated one from the Materials Project", "before_relaxation": {"space_group": "I-42m", "cell": {"a": 5.758, "c": 11.521}, "sites": [["Cu", "4d", 0, 0.5, 0.25], ["Zn", "2a", 0, 0, 0], ["Sn", "2b", 0, 0, 0.5], ["Se", "8i", 0.2409, 0.2409, 0.1352]]}}, "notes_on_the_results": {"notes": ["Relaxed Cu₂ZnSnSe₄: space group I-42m, 8 atoms in the primitive cell, 23.89 Å³ per atom, 5.45 g/cm³", "Neighbours: Cu has 4 Se at 2.43 Å [CuSe₄ tetrahedron, angles 107 to 114°]. Zn has 4 Se at 2.50 Å [ZnSe₄ tetrahedron, angles 103 to 113°]. Sn has 4 Se at 2.63 Å [SnSe₄ tetrahedron]. Se has 2 Cu at 2.43 Å, 1 Zn at 2.50 Å and 1 Sn at 2.63 Å.", "Formation energy: −0.388 eV per atom, from fcc Cu (space group Fm-3m), hcp Zn (space group P6_3/mmc), grey Sn (space group Fd-3m) and trigonal Se (space group P3_121).", "Magnetism: no moments. No lower state came from starting with parallel spins.", "Band gap (optB88-vdW): none, as the valence and conduction bands overlap, by at least 0.10 eV. The density of states at the Fermi level, averaged over about 0.1 eV, is 0.05 per eV per atom."], "on_the_method": {"caveats": ["This is the stannite ordering. Neutron studies find the kesterite ordering, with Cu and Zn partly mixed."]}}, "run_times": {"this_calculation": ["VASP, optB88-vdW single point, 4 runs (8 atoms): from 32 s (147 k-points, light settings) to 57 s (147 k-points, spin-polarised, light settings) on 16 vCPUs, summing to 3.1 min.", "The learned potential PET-OMat, finite-difference Hessian to precondition DFT's relaxation (8 atoms): 12 s on 4 vCPUs (AMD EPYC).", "VASP, optB88-vdW relaxation (8 atoms, 147 k-points, 3 steps): 1.9 min on 16 vCPUs (Intel Xeon).", "VASP, optB88-vdW single point with band energies (8 atoms, 245 k-points, bands at 277 k-points): 2.9 min on 16 vCPUs (Intel Xeon).", "Together these used 2.1 vCPU-hours."]}}